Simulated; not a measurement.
{"material": "ZrRu on BAs(001)", "family": "metallic compounds on III–V and II–VI semiconductors", "design": {"semiconductor": "BAs", "face": "(001)", "contact": "ZrRu"}, "name": "ZrRu on BAs(001)", "semiconductor": "BAs", "semiconductor_face": "(001)", "contact": "ZrRu", "contact_structure": "relaxed from COD 1539013", "contact_space_group": "Pm-3m", "spin": "none, so any magnetic order is left out", "terminating_element": null, "segregated_element": null, "method": "Periodic cells of alternating semiconductor and contact, each with two interfaces and its own orientation of the contact, which takes the strain. The learned potential PET-MAD chose each cell's endings and arrangement. Our DFT code then relaxed all but the semiconductor's middle in r²SCAN (PAW, 480 eV). A barrier joins r²SCAN's Fermi level to the bulk's HSE06 band edges through the electrostatic potential in that middle, with spin–orbit coupling in the valence edge. It and the interface energy are means of the cell's two interfaces. The interface energy is against the bulk semiconductor and the strained contact, whose strain energy is the learned potential's, at the chemical potentials given, and against the pure element for any added atoms. A relaxation has settled once its forces are under 0.12 eV/Å and the next step promises under 0.03 eV, or once they are under 0.35 eV/Å and two steps have gained under 0.03 eV.", "check_against_measurements": {"summary": "This method failed its comparison with measurements on such contacts. Against 47 published barriers of cleanly laid contacts on III–V crystals, nearly all pure metals and two on an antimony-covered face, it was 0.30 eV off (root mean square), and 0.19 eV too low on average. The difference between two contacts on one crystal was 0.22 eV off, which is worse than the 0.17 eV of predicting none, though the difference between two semiconductors under one metal did beat that. These compounds, the ordered alloys and interface energies are unchecked. So these values are this method's, and aren't known to be a real contact's.", "properties": {}}, "notes": ["arsenic's chemical potential is against its layers as r²SCAN relaxed them, which lie much further apart than in grey arsenic", "every interface is clean and at 0 K; the search lets the outer 3 to 4 Å of each crystal mix, which for a reactive metal can take up most or all of the contact, as that may be only 11 Å thick", "the search is short and can miss the lowest arrangement, and the barriers have no image lowering or band bending", "the k-mesh is shifted to leave out the zone's centre, so states at a band's very edge aren't sampled; a negative barrier means that the Fermi level lies in the band, and its size is rough", "VASP supplied the band edges' small steps from the k-mesh to the true extrema, and the spin–orbit shift"], "caution": "Some of these results are doubtful; see the notes after them.", "electron_barrier_eV": 0.81, "hole_barrier_eV": 0.95, "hse06_band_gap_eV": 1.76, "interface_energy_J_per_m2": 0.92, "values_are": "means over the cells", "cells_without_a_result": 0, "barrier_standard_error_eV": 0.43, "barrier_standard_error_is": "from these cells' scatter", "chemical_potentials_against_the_elements_eV": {"B": -0.1, "As": -0.1, "Zr": -0.73, "Ru": -0.73}, "cells": [{"contact_face": "(100)", "contact_strains_percent": [3.9, 3.9], "area_angstrom2": 45.8, "formula": "As32B32Ru16Zr20", "electron_barrier_eV": 0.39, "hole_barrier_eV": 1.38, "interface_energy_J_per_m2": 1.1, "rough_electron_barriers_at_the_semiconductors_upper_and_lower_faces_from_the_field_in_its_middle_eV": [0.25, 0.52], "k_mesh": [4, 4, 1], "largest_force_eV_per_angstrom": 0.043, "relaxation_settled": true, "thickest_mixed_layer_angstrom": 0.0, "contact_atoms": 36, "contact_atoms_over_3.6_angstrom_from_the_semiconductors": 20, "structure_from_the_learned_potential": {"lattice_angstrom": [[6.769, 0.0, 0.0], [0.0, 6.769, 0.0], [-3.384, -1.696, 33.211]], "species": ["Zr", "Zr", "Zr", "Zr", "Ru", "Ru", "Ru", "Ru", "Zr", "Zr", "Zr", "Zr", "As", "As", "As", "As", "B", "B", "B", "B", "As", "As", "As", "As", "B", "B", "B", "B", "As", "As", "As", "As", "B", "B", "B", "B", "As", "As", "As", "As", "B", "B", "B", "B", "As", "As", "As", "As", "B", "B", "B", "B", "As", "As", "As", "As", "B", "B", "B", "B", "As", "As", "As", "As", "B", "B", "B", "B", "As", "As", "As", "As", "B", "B", "B", "B", "Zr", "Zr", "Zr", "Zr", "Ru", "Ru", "Ru", "Ru", "Zr", "Zr", "Zr", "Zr", "Ru", "Ru", "Ru", "Ru", "Zr", "Zr", "Zr", "Zr", "Ru", "Ru", "Ru", "Ru"], "cartesian_positions_angstrom": [[5.072, 3.388, -13.614], [1.687, 3.387, -13.614], [5.071, 0.003, -13.613], [1.687, 0.002, -13.613], [6.762, 5.076, -11.978], [3.377, 5.076, -11.978], [6.761, 1.692, -11.978], [3.377, 1.692, -11.978], [5.074, 3.382, -10.382], [1.69, 3.382, -10.382], [1.69, -0.003, -10.378], [5.074, -0.003, -10.378], [3.381, 5.074, -9.028], [6.766, 5.074, -9.028], [6.766, 1.691, -9.028], [3.381, 1.691, -9.028], [1.693, 5.076, -7.764], [5.077, 5.076, -7.763], [1.692, 1.691, -7.763], [5.077, 1.691, -7.763], [1.693, 0.0, -6.563], [5.077, 6.769, -6.563], [1.693, 3.386, -6.564], [5.077, 3.386, -6.564], [3.385, 3.383, -5.381], [3.385, 6.769, -5.379], [0.001, 3.383, -5.381], [0.0, 6.769, -5.379], [3.385, 5.075, -4.186], [3.385, 1.692, -4.185], [0.001, 5.075, -4.186], [0.001, 1.692, -4.185], [5.077, 1.692, -2.992], [5.077, 5.077, -2.992], [1.692, 1.692, -2.992], [1.692, 5.077, -2.992], [5.077, 3.384, -1.795], [5.077, 6.769, -1.795], [1.692, 3.384, -1.795], [1.692, 6.769, -1.795], [0.0, 6.769, -0.598], [0.0, 3.384, -0.598], [3.384, 6.769, -0.598], [3.384, 3.384, -0.598], [0.0, 1.692, 0.598], [0.0, 5.077, 0.598], [3.384, 1.692, 0.598], [3.384, 5.077, 0.598], [1.692, 5.077, 1.795], [1.692, 1.692, 1.795], [5.077, 5.077, 1.795], [5.077, 1.692, 1.795], [1.692, 6.769, 2.992], [1.692, 3.384, 2.992], [5.077, 6.769, 2.992], [5.077, 3.384, 2.992], [3.384, 3.383, 4.185], [3.384, 6.768, 4.184], [-0.0, 3.384, 4.184], [-0.0, 6.767, 4.184], [3.384, 5.076, 5.371], [3.384, 1.691, 5.372], [-0.0, 5.076, 5.371], [-0.001, 1.692, 5.37], [5.076, 1.692, 6.558], [1.691, 5.076, 6.558], [5.075, 5.076, 6.558], [1.69, 1.692, 6.558], [5.078, 6.768, 7.773], [5.078, 3.384, 7.773], [1.694, -0.001, 7.773], [1.694, 3.384, 7.773], [6.767, -0.001, 9.127], [3.383, 3.383, 9.128], [6.767, 3.383, 9.128], [3.383, -0.001, 9.128], [5.075, 5.075, 9.976], [1.69, 5.075, 9.976], [5.075, 1.69, 9.976], [1.69, 1.69, 9.976], [6.765, 6.766, 11.527], [3.381, 6.766, 11.527], [6.765, 3.382, 11.527], [3.381, 3.382, 11.527], [5.074, 5.075, 13.195], [5.075, 1.691, 13.194], [1.69, 5.074, 13.195], [1.691, 1.689, 13.195], [6.764, 3.38, 14.765], [6.764, 6.765, 14.766], [3.38, 3.38, 14.765], [3.38, 6.764, 14.766], [5.074, 1.691, 16.395], [5.074, 5.076, 16.395], [1.689, 1.691, 16.395], [1.69, 5.076, 16.395], [6.763, 3.381, 18.016], [6.763, 6.765, 18.016], [3.378, 3.381, 18.016], [3.378, 6.765, 18.016]]}, "structure_relaxed_in_r2scan": {"lattice_angstrom": [[6.769, 0.0, 0.0], [0.0, 6.769, 0.0], [-3.379, -1.694, 33.077]], "species": ["Zr", "Zr", "Zr", "Zr", "Ru", "Ru", "Ru", "Ru", "Zr", "Zr", "Zr", "Zr", "As", "As", "As", "As", "B", "B", "B", "B", "As", "As", "As", "As", "B", "B", "B", "B", "As", "As", "As", "As", "B", "B", "B", "B", "As", "As", "As", "As", "B", "B", "B", "B", "As", "As", "As", "As", "B", "B", "B", "B", "As", "As", "As", "As", "B", "B", "B", "B", "As", "As", "As", "As", "B", "B", "B", "B", "As", "As", "As", "As", "B", "B", "B", "B", "Zr", "Zr", "Zr", "Zr", "Ru", "Ru", "Ru", "Ru", "Zr", "Zr", "Zr", "Zr", "Ru", "Ru", "Ru", "Ru", "Zr", "Zr", "Zr", "Zr", "Ru", "Ru", "Ru", "Ru"], "cartesian_positions_angstrom": [[5.071, 3.386, -13.56], [1.687, 3.386, -13.56], [5.071, 0.001, -13.559], [1.687, 0.001, -13.559], [6.765, 5.078, -12.049], [3.38, 5.077, -12.049], [6.765, 1.694, -12.049], [3.38, 1.693, -12.049], [5.074, 3.385, -10.421], [1.69, 3.385, -10.421], [1.69, 0.001, -10.42], [5.074, 0.001, -10.42], [3.383, 5.077, -9.055], [6.767, 5.077, -9.055], [6.767, 1.693, -9.055], [3.383, 1.693, -9.055], [1.691, 5.077, -7.811], [5.075, 5.077, -7.811], [1.691, 1.693, -7.811], [5.075, 1.693, -7.811], [1.691, 0.001, -6.598], [5.076, 6.77, -6.598], [1.691, 3.385, -6.598], [5.076, 3.385, -6.598], [3.384, 3.385, -5.391], [3.384, 6.769, -5.391], [-0.001, 3.385, -5.391], [-0.001, 6.769, -5.391], [3.384, 5.077, -4.191], [3.384, 1.692, -4.191], [-0.0, 5.077, -4.191], [-0.0, 1.692, -4.191], [5.077, 1.692, -2.992], [5.077, 5.077, -2.992], [1.692, 1.692, -2.992], [1.692, 5.077, -2.992], [5.077, 3.384, -1.795], [5.077, 6.769, -1.795], [1.692, 3.384, -1.795], [1.692, 6.769, -1.795], [0.0, 6.769, -0.598], [0.0, 3.384, -0.598], [3.384, 6.769, -0.598], [3.384, 3.384, -0.598], [0.0, 1.692, 0.598], [0.0, 5.077, 0.598], [3.384, 1.692, 0.598], [3.384, 5.077, 0.598], [1.692, 5.077, 1.795], [1.692, 1.692, 1.795], [5.077, 5.077, 1.795], [5.077, 1.692, 1.795], [1.692, 6.769, 2.992], [1.692, 3.384, 2.992], [5.077, 6.769, 2.992], [5.077, 3.384, 2.992], [3.384, 3.385, 4.19], [3.384, 6.769, 4.19], [-0.0, 3.385, 4.19], [-0.0, 6.769, 4.19], [3.385, 5.077, 5.392], [3.385, 1.692, 5.392], [0.001, 5.077, 5.392], [0.001, 1.692, 5.392], [5.077, 1.692, 6.584], [1.693, 5.077, 6.584], [5.077, 5.077, 6.584], [1.693, 1.692, 6.584], [5.078, 6.769, 7.8], [5.078, 3.385, 7.8], [1.693, 0.0, 7.8], [1.693, 3.384, 7.8], [6.77, 0.0, 9.151], [3.385, 3.385, 9.151], [6.77, 3.385, 9.151], [3.385, 0.0, 9.151], [5.077, 5.077, 10.037], [1.693, 5.077, 10.037], [5.077, 1.692, 10.037], [1.693, 1.692, 10.037], [6.769, 6.768, 11.611], [3.384, 6.768, 11.611], [6.769, 3.384, 11.611], [3.384, 3.384, 11.611], [5.076, 5.076, 13.189], [5.076, 1.691, 13.189], [1.692, 5.076, 13.189], [1.692, 1.691, 13.189], [6.769, 3.384, 14.763], [6.769, 6.768, 14.763], [3.384, 3.384, 14.763], [3.384, 6.768, 14.763], [5.077, 1.691, 16.357], [5.077, 5.076, 16.357], [1.692, 1.691, 16.357], [1.692, 5.076, 16.357], [6.769, 3.384, 17.914], [6.769, 6.768, 17.914], [3.384, 3.384, 17.914], [3.384, 6.768, 17.914]]}}, {"contact_face": "(100)", "contact_strains_percent": [3.9, 3.9], "area_angstrom2": 57.3, "formula": "As48B40Ru20Zr25", "electron_barrier_eV": 1.24, "hole_barrier_eV": 0.52, "interface_energy_J_per_m2": 0.74, "k_mesh": [4, 4, 1], "largest_force_eV_per_angstrom": 0.072, "relaxation_settled": true, "thickest_mixed_layer_angstrom": 0.0, "contact_atoms": 45, "contact_atoms_over_3.6_angstrom_from_the_semiconductors": 32, "structure_from_the_learned_potential": {"lattice_angstrom": [[3.384, 6.769, 0.0], [-6.769, 3.384, 0.0], [3.531, -0.725, 37.279]], "species": ["Zr", "Zr", "Zr", "Zr", "Zr", "Ru", "Ru", "Ru", "Ru", "Ru", "Zr", "Zr", "Zr", "Zr", "Zr", "As", "As", "As", "As", "As", "As", "B", "B", "B", "B", "B", "As", "As", "As", "As", "As", "B", "B", "B", "B", "B", "As", "As", "As", "As", "As", "B", "B", "B", "B", "B", "As", "As", "As", "As", "As", "B", "B", "B", "B", "B", "As", "As", "As", "As", "As", "B", "B", "B", "B", "B", "As", "As", "As", "As", "As", "B", "B", "B", "B", "B", "As", "As", "As", "As", "As", "B", "B", "B", "B", "B", "As", "As", "As", "As", "As", "B", "B", "B", "B", "B", "As", "As", "As", "As", "As", "As", "As", "Zr", "Zr", "Zr", "Zr", "Zr", "Ru", "Ru", "Ru", "Ru", "Ru", "Zr", "Zr", "Zr", "Zr", "Zr", "Ru", "Ru", "Ru", "Ru", "Ru", "Zr", "Zr", "Zr", "Zr", "Zr", "Ru", "Ru", "Ru", "Ru", "Ru"], "cartesian_positions_angstrom": [[-0.184, 8.318, -14.74], [-5.61, 4.248, -14.661], [1.835, 5.597, -14.668], [-2.903, 6.27, -14.658], [-0.877, 3.577, -14.635], [-3.254, 3.928, -13.055], [-2.593, 8.651, -13.054], [-0.544, 5.89, -13.038], [-1.219, 1.161, -13.015], [1.525, 3.226, -12.943], [-0.223, 8.143, -11.63], [-5.774, 4.126, -11.394], [-3.016, 6.389, -11.375], [1.842, 5.584, -11.328], [-0.673, 3.589, -11.305], [-3.214, 3.684, -10.454], [-3.373, 8.41, -9.08], [-0.017, 1.852, -9.069], [0.016, 7.899, -8.951], [0.003, 5.269, -8.938], [-3.394, 5.445, -8.833], [-1.691, 8.394, -7.82], [-1.673, 1.622, -7.83], [1.72, 5.084, -7.771], [-5.14, 5.143, -7.784], [-1.693, 5.117, -7.711], [-5.062, 3.382, -6.653], [-1.719, 3.355, -6.629], [1.753, 6.765, -6.564], [1.67, 3.408, -6.552], [-1.71, 6.786, -6.504], [0.027, 6.778, -5.377], [-3.392, 3.386, -5.414], [-3.406, 6.772, -5.347], [-6.732, 3.374, -5.389], [-0.033, 3.384, -5.394], [-3.38, 1.703, -4.193], [-3.39, 5.067, -4.189], [-3.381, 8.468, -4.175], [0.007, 1.691, -4.195], [-0.006, 5.076, -4.19], [1.692, 5.077, -2.992], [-1.692, 1.692, -2.992], [-1.692, 5.077, -2.992], [-1.692, 8.461, -2.992], [-5.077, 5.077, -2.992], [1.692, 6.769, -1.795], [-1.692, 3.384, -1.795], [-1.692, 6.769, -1.795], [-5.077, 3.384, -1.795], [1.692, 3.384, -1.795], [-3.384, 6.769, -0.598], [-6.769, 3.384, -0.598], [0.0, 3.384, -0.598], [0.0, 6.769, -0.598], [-3.384, 3.384, -0.598], [-3.384, 8.461, 0.598], [0.0, 1.692, 0.598], [0.0, 5.077, 0.598], [-3.384, 1.692, 0.598], [-3.384, 5.077, 0.598], [-1.692, 5.077, 1.795], [-1.692, 8.461, 1.795], [-5.077, 5.077, 1.795], [1.692, 5.077, 1.795], [-1.692, 1.692, 1.795], [-1.692, 6.769, 2.992], [-5.077, 3.384, 2.992], [-5.077, 6.769, 2.992], [1.692, 6.769, 2.992], [-1.692, 3.384, 2.992], [0.0, 3.393, 4.186], [0.0, 6.77, 4.191], [-3.386, 3.374, 4.185], [-3.384, 6.758, 4.188], [-3.387, 10.154, 4.187], [-0.009, 5.084, 5.391], [-3.379, 1.691, 5.393], [-3.376, 5.057, 5.383], [-3.382, 8.455, 5.375], [-0.009, 1.702, 5.377], [-5.081, 5.062, 6.546], [1.694, 5.109, 6.564], [-1.693, 8.415, 6.576], [-1.687, 1.737, 6.599], [-1.698, 5.047, 6.609], [1.689, 3.389, 7.697], [-5.094, 3.342, 7.732], [1.706, 6.829, 7.764], [-1.708, 6.716, 7.81], [-1.677, 3.402, 7.883], [-3.454, 6.758, 8.954], [0.03, 6.75, 8.959], [-6.757, 3.389, 8.967], [-3.443, 3.391, 9.006], [0.1, 3.387, 9.023], [-0.404, 8.434, 10.082], [0.523, 5.087, 10.159], [-3.869, 5.094, 10.159], [0.402, 1.673, 10.184], [-3.623, 8.461, 10.194], [-2.301, 1.162, 11.918], [-1.652, 5.79, 11.924], [-1.562, 8.278, 12.714], [-4.131, 6.109, 12.827], [0.798, 5.448, 12.886], [0.072, 0.847, 12.929], [-2.058, 3.502, 13.112], [-4.409, 3.884, 14.468], [0.287, 3.127, 14.5], [-3.743, 8.572, 14.511], [-1.731, 5.915, 14.56], [0.967, 7.878, 14.569], [-1.409, 8.25, 16.109], [-4.102, 6.232, 16.147], [0.633, 5.554, 16.16], [-0.052, 0.803, 16.171], [-2.08, 3.516, 16.237], [-1.74, 5.891, 17.765], [-3.77, 8.592, 17.759], [0.966, 7.91, 17.757], [-4.445, 3.855, 17.755], [0.288, 3.178, 17.768], [-1.398, 8.257, 19.368], [-0.043, 0.812, 19.368], [-2.079, 3.521, 19.411], [-4.106, 6.233, 19.393], [0.632, 5.552, 19.388], [-1.742, 5.888, 21.029], [-3.771, 8.592, 21.004], [0.97, 7.919, 20.996], [-4.448, 3.86, 21.01], [0.294, 3.183, 21.017]]}, "structure_relaxed_in_r2scan": {"lattice_angstrom": [[3.384, 6.769, 0.0], [-6.769, 3.384, 0.0], [3.535, -0.714, 37.161]], "species": ["Zr", "Zr", "Zr", "Zr", "Zr", "Ru", "Ru", "Ru", "Ru", "Ru", "Zr", "Zr", "Zr", "Zr", "Zr", "As", "As", "As", "As", "As", "As", "B", "B", "B", "B", "B", "As", "As", "As", "As", "As", "B", "B", "B", "B", "B", "As", "As", "As", "As", "As", "B", "B", "B", "B", "B", "As", "As", "As", "As", "As", "B", "B", "B", "B", "B", "As", "As", "As", "As", "As", "B", "B", "B", "B", "B", "As", "As", "As", "As", "As", "B", "B", "B", "B", "B", "As", "As", "As", "As", "As", "B", "B", "B", "B", "B", "As", "As", "As", "As", "As", "B", "B", "B", "B", "B", "As", "As", "As", "As", "As", "As", "As", "Zr", "Zr", "Zr", "Zr", "Zr", "Ru", "Ru", "Ru", "Ru", "Ru", "Zr", "Zr", "Zr", "Zr", "Zr", "Ru", "Ru", "Ru", "Ru", "Ru", "Zr", "Zr", "Zr", "Zr", "Zr", "Ru", "Ru", "Ru", "Ru", "Ru"], "cartesian_positions_angstrom": [[-0.201, 8.329, -14.701], [-5.618, 4.264, -14.582], [1.817, 5.609, -14.631], [-2.923, 6.297, -14.61], [-0.888, 3.598, -14.578], [-3.252, 3.971, -13.105], [-2.579, 8.638, -13.05], [-0.551, 5.918, -13.049], [-1.201, 1.14, -13.012], [1.512, 3.256, -12.949], [-0.172, 8.154, -11.636], [-5.837, 4.067, -11.338], [-2.98, 6.395, -11.368], [1.838, 5.54, -11.363], [-0.607, 3.558, -11.29], [-3.175, 3.723, -10.55], [-3.402, 8.505, -9.108], [-0.009, 1.869, -9.043], [0.01, 7.901, -8.944], [0.009, 5.267, -8.934], [-3.386, 5.412, -8.845], [-1.706, 8.396, -7.844], [-1.68, 1.62, -7.823], [1.724, 5.089, -7.771], [-5.124, 5.145, -7.782], [-1.695, 5.098, -7.722], [-5.064, 3.38, -6.652], [-1.719, 3.351, -6.621], [1.742, 6.757, -6.557], [1.685, 3.413, -6.551], [-1.72, 6.779, -6.523], [0.015, 6.777, -5.38], [-3.394, 3.381, -5.409], [-3.403, 6.772, -5.343], [-6.733, 3.371, -5.387], [-0.024, 3.383, -5.396], [-3.384, 1.698, -4.191], [-3.391, 5.066, -4.186], [-3.379, 8.464, -4.173], [0.009, 1.689, -4.195], [-0.008, 5.076, -4.192], [1.692, 5.077, -2.992], [-1.692, 1.692, -2.992], [-1.692, 5.077, -2.992], [-1.692, 8.461, -2.992], [-5.077, 5.077, -2.992], [1.692, 6.769, -1.795], [-1.692, 3.384, -1.795], [-1.692, 6.769, -1.795], [-5.077, 3.384, -1.795], [1.692, 3.384, -1.795], [-3.384, 6.769, -0.598], [-6.769, 3.384, -0.598], [0.0, 3.384, -0.598], [0.0, 6.769, -0.598], [-3.384, 3.384, -0.598], [-3.384, 8.461, 0.598], [0.0, 1.692, 0.598], [0.0, 5.077, 0.598], [-3.384, 1.692, 0.598], [-3.384, 5.077, 0.598], [-1.692, 5.077, 1.795], [-1.692, 8.461, 1.795], [-5.077, 5.077, 1.795], [1.692, 5.077, 1.795], [-1.692, 1.692, 1.795], [-1.692, 6.769, 2.992], [-5.077, 3.384, 2.992], [-5.077, 6.769, 2.992], [1.692, 6.769, 2.992], [-1.692, 3.384, 2.992], [0.003, 3.388, 4.184], [0.002, 6.77, 4.189], [-3.384, 3.373, 4.185], [-3.382, 6.757, 4.188], [-3.385, 10.15, 4.187], [-0.003, 5.08, 5.384], [-3.373, 1.689, 5.394], [-3.372, 5.054, 5.383], [-3.379, 8.449, 5.376], [-0.003, 1.697, 5.377], [-5.074, 5.054, 6.549], [1.695, 5.101, 6.559], [-1.685, 8.408, 6.576], [-1.678, 1.728, 6.601], [-1.687, 5.042, 6.602], [1.702, 3.386, 7.697], [-5.083, 3.332, 7.732], [1.714, 6.815, 7.765], [-1.693, 6.704, 7.806], [-1.666, 3.396, 7.879], [-3.439, 6.751, 8.939], [0.046, 6.728, 8.981], [-6.747, 3.371, 8.954], [-3.43, 3.378, 9.008], [0.112, 3.384, 9.025], [-0.38, 8.427, 10.106], [0.553, 5.068, 10.188], [-3.859, 5.091, 10.124], [0.415, 1.648, 10.164], [-3.623, 8.446, 10.174], [-2.312, 1.161, 11.975], [-1.692, 5.861, 12.104], [-1.662, 8.354, 12.674], [-4.181, 6.139, 12.784], [0.75, 5.454, 12.956], [0.07, 0.882, 12.952], [-2.121, 3.533, 13.126], [-4.457, 3.915, 14.511], [0.252, 3.166, 14.543], [-3.782, 8.64, 14.534], [-1.745, 5.948, 14.686], [0.908, 7.936, 14.644], [-1.442, 8.3, 16.085], [-4.129, 6.287, 16.102], [0.6, 5.599, 16.147], [-0.077, 0.855, 16.145], [-2.115, 3.562, 16.244], [-1.759, 5.926, 17.776], [-3.789, 8.619, 17.742], [0.946, 7.942, 17.758], [-4.469, 3.892, 17.743], [0.282, 3.21, 17.752], [-1.414, 8.263, 19.32], [-0.058, 0.825, 19.319], [-2.093, 3.54, 19.388], [-4.12, 6.241, 19.346], [0.621, 5.559, 19.349], [-1.754, 5.907, 20.963], [-3.794, 8.603, 20.928], [0.956, 7.942, 20.929], [-4.462, 3.884, 20.943], [0.283, 3.208, 20.936]]}}], "notes_on_the_results": {"notes": ["in cell 2 the two interfaces together are rich in the semiconductor's anions, as the search could choose among a face's endings and add atoms; a real contact with fewer to draw on could have another barrier", "the chemical potentials given are in the middle of the range that the two crystals allow; the search could add or remove atoms at those, as if from a reservoir, and the interface energy includes what that gained; had the two crystals been their only source, with pure elements left over, the same cells would give about 1.5 J/m², or less if those elements reacted in turn"]}, "run_times": ["structure search with the learned potential PET-MAD, 2 runs (100 to 133 atoms): 623 to 738 s each on 16 vCPUs (AMD EPYC).", "r²SCAN relaxation in our DFT code, 2 runs (100 to 133 atoms): 66 to 133 s each on 16 vCPUs (AMD EPYC).", "r²SCAN single point in our DFT code (100 atoms): 236 s on 16 vCPUs (AMD EPYC).", "r²SCAN single point in our DFT code (133 atoms): 120 s on 16 vCPUs (AMD EPYC)."]}